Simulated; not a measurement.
{"formula": "La4Cu2In5", "space_group": "P2/m", "property": "optical response and colour of a metal", "method": {"name": "r²SCAN", "program": "dft", "known_error": "In our tests on 21 metals, its reflectance near 633 nm missed the measured one by 4 percentage points in the median, but by 19 to 28 in copper, TiN and AuAl₂, and in an earlier test by 38 in VN."}, "notes": ["The spectrum is that of independent particles, without local fields or spin–orbit coupling. The free electrons' damping isn't calculated, but taken as 0.1 eV. The transitions between bands are smeared by 0.1 eV, and their lifetimes, which would smooth peaks and dips, are left out.", "A reflectance is a flat surface's at normal incidence, and the colour is that of its mirror reflection in daylight. They and ε are means over polarisations. The film is free-standing and has that mean ε, and the sunlight is AM1.5G. The sphere is far smaller than the wavelength, and a value for a range is a mean over photon energy.", "r²SCAN misplaces the f levels of La, so the transitions from or to them are unreliable.", "The lowest plasmon is taken as the first energy at which ε₁ rises through zero with an ε₂ under 2, or under 5 if that zero is sharp. The strongest peak of energy loss can lie far higher. Over 8 eV ε₁ often grazes zero, so the plasmon can be many eV wide, and another zero could have counted. Its energy hasn't been tested against measurement."], "values": {"unscreened_plasma_energy_of_free_electrons_eV": 3.24, "least_unscreened_plasma_energy_over_polarisations_eV": 2.44, "polarisation_of_plasmon_and_onset": "in the direction in which the crystal conducts best", "lowest_plasmon_eV": 11.61, "interband_onset_eV": null, "reflectance_percent": {"450 nm": 49, "550 nm": 56, "633 nm": 61, "650 nm": 61}, "permittivity_at_633_nm": {"ε1": -6.5, "ε2": 19}, "interband_ε2": {"0.5 eV": 73, "0.75 eV": 47, "1 eV": 31, "1.25 eV": 25, "1.5 eV": 25, "2 eV": 18, "3 eV": 11, "5 eV": 6.4}, "plasmonic_quality_−ε1/ε2_at_633_nm": 0.34, "colour_CIELAB": {"L*": 80, "a*": 0, "b*": 7, "C*": 7}, "sunlight_absorbed_by_an_opaque_piece_percent": 40, "daylight_through_a_10_nm_film_percent": 27, "width_of_hyperbolic_range_eV": 0.0, "absorption_of_a_small_sphere_in_water_um2_per_um3": {"400 to 700 nm": 20, "700 to 1350 nm": 5.5}, "mean_interband_ε2_from_800_to_2500_nm": 37}, "structure": {"cell": {"a": 7.845, "b": 3.815, "c": 10.02, "beta": 94.28}, "sites": [["La", "2m", 0.2573, 0, 0.5553], ["La", "2m", 0.3308, 0, 0.133], ["Cu", "2n", 0.441, 0.5, 0.3734], ["In", "1b", 0, 0.5, 0], ["In", "2n", 0.0557, 0.5, 0.3062], ["In", "2n", 0.3109, 0.5, 0.838]], "relaxed_in": "r²SCAN", "starting_structure": "a calculated one from the Alexandria database"}, "ground_state": {"method": "r²SCAN", "program": "dft", "energy_above_hull_meV_per_atom": 108, "magnetic_order": "none"}, "notes_on_the_results": {"notes": ["The free electrons' plasma energy is 3.24 eV (4.1 along b, 2.9 at 33° from c and 2.4 at 37° from a). The plasmon is given for light polarised in the direction in which the crystal conducts best. That polarisation's ε₁ first rises through zero at 2.72 eV, but with an ε₂ of 9.4 that is too damped to count as a plasmon. The lowest zero that is sharp, or has little loss, is the plasmon at 11.61 eV.", "For light polarised in the direction in which the crystal conducts best, the ε₂ of the transitions between bands is already over 1 at 0.3 eV, the lowest energy that is looked at, so no onset is given. A clear window, in which it stays under 1 just above the plasmon, is looked for only where the plasmon lies under 5 eV.", "The absorption of a small sphere of it in water has no strong, clear peak between 0.5 and 5 eV, but rises to 85 μm² per μm³ by 5 eV. The sphere's plasmon needs ε₁ near −3.5 and a small ε₂.", "From 2.72 eV to 3.05 eV, ε₁ is negative for one polarisation and positive for another, and that is the widest of several such stretches. But to count as hyperbolic it has to be larger in size than ε₂ in both, and no such range is 0.05 eV wide. Within that stretch it comes nearest at 2.84 eV, where ε is −3.7 + 12i along a and 0.53 + 10i along b."]}, "run_times": {"this_property": ["r²SCAN single point with independent-particle optics (11 atoms, 216 k-points, 207 bands, k·p interpolation between the k-points): 1.9 min on 16 vCPUs (Intel Xeon)."]}}